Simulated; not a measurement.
{"formula": "Sr2Pd2Pt", "space_group": "Immm", "property": "orbital make-up of the electronic states", "method": {"name": "r²SCAN, with Löwdin's projections of the states", "program": "our DFT code", "known_error": "In our tests on 61 crystals, our DFT code and VASP agreed within 0.05 eV on a centre and 1 point on a share nine times in ten, but another choice of orbitals often changes a share by 10 to 60% of itself, and typically moves a centre by 0.1 eV, or by 0.3 for an early metal's d and 0.7 for a metal's p."}, "notes": ["Our DFT code projects the states on free atoms' orbitals, made orthogonal by Löwdin's method, and our own script averages over energy, so counts and shares are approximate.", "A shell's centre is the mean energy of the middle 80% of its filled states, over all its element's atoms, and its marks are the means around their 10% and 90% points. Its count includes its share of the bonds, so a formally empty shell has one too.", "Energies are from the Fermi level, and states are counted down to −12 eV. A shell may have gaps between its marks, so its centre is a mean and needn't be a level. Weight in a distant band can pull a mark far out, and the centre too.", "Densities of states are of both spins, and are converged to about 5%, except beside narrow peaks and in dips. Those at the Fermi level are averaged over about 0.1 eV, so beside a steep edge they take in its tail.", "The rest of the states lies in shells that aren't named, such as most elements' outer s, or in no orbital, as between the atoms. Most metals' empty p shells aren't projected on, so their neighbours' counts and shares take in part of that weight.", "The empty d shell of Sr is projected on for the shares, and not for the counts.", "The d shell of Sr is wide enough to take in part of the neighbours' states, so its weight at the Fermi level can be too high.", "These states are calculated without spin–orbit coupling, which would split Pt 5d."], "structure": {"cell": {"a": 4.638, "b": 5.543, "c": 8.992}, "sites": [["Sr", "4i", 0, 0, 0.3022], ["Pd", "4g", 0, 0.2538, 0], ["Pt", "2b", 0, 0.5, 0.5]], "relaxed_in": "r²SCAN", "starting_structure": "a calculated one from the Alexandria database"}, "values": {"filled_shells": {"Pd 4d": {"electrons_per_atom": 9.6, "centre_eV": -2.75, "lower_mark_eV": -4.0, "upper_mark_eV": -1.4}, "Pt 5d": {"electrons_per_atom": 9.3, "centre_eV": -2.62, "lower_mark_eV": -4.1, "upper_mark_eV": -1.2}}, "states_at_the_fermi_level_per_eV_per_atom": 0.28, "mean_states_per_eV_per_atom_in_ranges_from_the_fermi_level": {"−1.5 to 0 eV": 0.68, "−0.3 to 0 eV": 0.44, "0 to 0.3 eV": 0.29, "0 to 1.5 eV": 0.46}, "shares_at_the_fermi_level_percent": {"Pd 4d": 26, "Sr 4d": 25, "Pt 5d": 20, "the rest": 29}, "states_at_the_fermi_level_per_eV_per_atom_of_its_element": {"Sr 4d": 0.18, "Pd 4d": 0.18, "Pt 5d": 0.29}}, "ground_state": {"method": "r²SCAN", "program": "our DFT code", "energy_above_hull_meV_per_atom": 39, "magnetic_order": "none"}, "notes_on_the_results": {"notes": ["Within 1.5 eV of the Fermi level the density of states, per eV and atom and averaged over about 0.1 eV, is highest (1.92) at the lower end of that range. Within 1.5 eV of the Fermi level it is lowest (0.25) at +0.05 eV."]}, "run_times": {"this_property": ["Our DFT code, r²SCAN single point with density of states, 2 runs (5 atoms, 9×9×9 k-mesh, 16×16×16 k-mesh for the density of states): 13 to 20 s each on 16 vCPUs (AMD EPYC).", "Of these, the runs added for the analysis of the shells (methods run: r²SCAN) used 3.5 vCPU-minutes.", "Of these, the runs added for the analysis of the Fermi level (methods run: r²SCAN) used 5.3 vCPU-minutes.", "A calculation may also rest on runs that weren't added for it."]}}